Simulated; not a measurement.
{"formula": "Ba2SmInS5", "space_group": "Cmc2_1", "property": "Bader charges", "method": {"name": "r²SCAN+rVV10, with Bader's analysis of the density", "program": "our DFT code", "known_error": "In our tests on ten compounds of lanthanides with 4f in the core, our DFT code's charge on the lanthanide was 0.03 to 0.08 e higher than VASP's, and no other element's differed by more."}, "notes": ["Sites are numbered by element in the order of the structure's list, and are given only where an element's atoms differ by 0.05 e or more.", "A Bader charge is not an oxidation state: in a salt it's usually smaller, and in an alloy it also counts how the atoms share the space.", "Our own script averages the atoms' charges, and gives any maximum of the density on a bond between two like atoms of a non-metal or metalloid to those atoms.", "The remaining notes are on the crystal's structure and ground state.", "Sm is calculated as trivalent, with its 4f electrons held in the core, so their moment and levels are left out. Its PAW file is pslibrary's, regenerated with an added f projector that was set by agreement with VASP.", "Sm's empty 4f level may really lie below the conduction band, and narrow the gap.", "The gap in r²SCAN+rVV10 is usually too narrow, unless a real 4f level lies inside it."], "values": {"mean_charges_e": {"Ba": 1.49, "Sm": 1.93, "In": 1.3, "S": -1.24}, "charges_of_unlike_sites_e": {"S1": -1.04, "S2": -1.35, "S3": -1.3, "S4": -1.37, "S5": -1.16}, "mean_basin_volumes_Å3": {"Ba": 26.0, "Sm": 17.9, "In": 18.0, "S": 30.8}}, "structure": {"cell": {"a": 4.158, "b": 18.07, "c": 12.89}, "sites": [["Ba", "4a", 0, 0.114, 0], ["Ba", "4a", 0, 0.1329, 0.3706], ["Sm", "4a", 0, 0.2125, 0.6655], ["In", "4a", 0, 0.4528, 0.2414], ["S", "4a", 0, 0.0488, 0.6337], ["S", "4a", 0, 0.2891, 0.0241], ["S", "4a", 0, 0.3172, 0.3121], ["S", "4a", 0, 0.3605, 0.6825], ["S", "4a", 0, 0.4942, 0.9125]], "relaxed_in": "r²SCAN+rVV10", "starting_structure": "a calculated one from the Alexandria database"}, "ground_state": {"method": "r²SCAN+rVV10", "program": "our DFT code", "energy_above_hull_meV_per_atom": 7, "magnetic_order_without_4f_moments": "none"}, "run_times": {"this_property": ["Our DFT code, r²SCAN+rVV10 single point with Bader charges (18 atoms, 80 k-points): 14 s on 16 vCPUs (AMD EPYC)."]}}